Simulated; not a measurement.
{"material": "amorphous SiO₂/largely crystalline HfO₂ with an oxide layer of 50% Mg and 50% Y", "family": "dipole layers between amorphous silica and largely crystalline hafnia", "design": {"dopant": "Mg", "codopant": "Y", "share": 50}, "added_cations_1e14_per_cm2": {"Mg": 3.63, "Y": 3.63}, "method": "Learned potentials made this structure. NEP89 quenched the two films, and PET-MAD relaxed them, and then, with every mass set to 25 u, melted the middle of the stack at 5000 K, held it at 3200 K for 4.5 ps, cooled it to 1400 K in 9 ps and then to 100 K, and relaxed it. r²SCAN at 500 eV (PAW, Γ point, dipole correction) then relaxed it for up to 12 steps, towards 0.12 eV/Å. Atoms tagged 0 stayed where the potentials put them, and those tagged 2 moved as one body. The undoped stacks' and crystalline oxides' values were calculated beforehand in the DFT code, with the same PAW files. A threshold shift is the vacuum step of a blank, which is the same stack with a layer of HfO₂, less this stack's.", "check_against_measurements": "This method missed its check: for six elements, differences between mean shifts were 0.32 V off, where 0.25 was allowed and predicting no change gives 0.44. That supports a large change's direction, and not its size. The other quantities are unchecked. Measured with Y alone, in other stacks: −0.14 V for 0.1 nm of its oxide, and −0.22 V for 0.7 nm (Zheng et al., IEEE Transactions on Electron Devices, 2022).", "limits": "There is no silicon channel, gate metal or fixed charge, and the layer was put at the interface by hand. The potentials have no explicit long-range electrostatics. PET-MAD's energies favour large dipoles more than r²SCAN's do, so it probably exaggerates differences between layers. The slab's free faces can set its gap. The melt's height is fixed by an assumed volume for each oxide, which the added thickness mostly repeats.", "note": "This is one small glass. Its step scatters from glass to glass by 0.6 to 1.2 V, depending on the layer, so only the mean of many is a prediction. A state's shares are as the DFT code divides it among the atoms, and another division would give other shares.", "zero_of_the_shifts": "The blank only adds HfO₂ to HfO₂, which should shift nothing, yet its vacuum step lies 0.26 ± 0.05 V from that of the stack with no layer, for an unknown cause. So the zero of these shifts is unsure by about that much, and those from the blank were mostly more negative than the measured ones.", "threshold_shift_of_all_cells_V": {"mean": -0.422, "standard_error": 0.072, "cells": 128, "mean_from_the_stack_with_no_layer": -0.158}, "r2SCAN": {"vacuum_step_hafnia_less_silica_eV": -2.583, "slab_gap_eV": 3.278, "highest_filled_state_shares": {"O": 0.95, "Si": 0.03, "Hf": 0.0, "Y": 0.0, "Mg": 0.01}, "lowest_empty_state_shares": {"O": 0.42, "Si": 0.0, "Hf": 0.58, "Y": 0.0, "Mg": 0.0}, "threshold_shift_V": 1.809, "largest_force_left_eV_per_angstrom": 0.336, "dopants": {"Mg": {"effective_coordination_number": 3.78, "oxygen_bond_angstrom": 2.028, "share_of_its_oxygens_on_Si": 0.93, "share_of_its_oxygens_on_Hf": 0.36}, "Y": {"effective_coordination_number": 4.92, "oxygen_bond_angstrom": 2.237, "share_of_its_oxygens_on_Si": 0.76, "share_of_its_oxygens_on_Hf": 0.52}}, "Si_O_Si_bridges": 34, "oxygens_on_one_Si": 28, "O_O_bonds": 0}, "structure_from_the_learned_potentials": {"cell_angstrom": [10.5, 10.5, 29.0], "elements": "O O O O O O Si O O O O Si O Si O O O O O O Si Si O O O Si O O Si Si O O Si O O O Si Si O O O Si O Si O Si O O O O O Si Si Si O O Si Si O Si O Si O Si O O O Si O O O Si O O O Hf O O O Hf Hf Hf O O O Hf Hf O O O O O O O O O O O Hf O O Hf O Hf O Hf O O Hf Hf O O Hf O O Hf Hf Hf O O O O O Hf Hf Hf O O O O O O Hf O O O Hf Hf O O Hf Hf O O O O Y Mg Mg Mg O Mg O O O Y O O Y O Y O", "tags": "100011010110110101000100011010111101001101001011100110001101101100100010121122221211212212122221111112212112212121122112222121111212211211122212111111111111111111", "positions_angstrom": [[0.544, 3.303, 13.845], [0.661, 9.747, 8.412], [6.392, 0.08, 6.148], [7.056, 6.276, 8.037], [9.618, 1.634, 12.175], [6.716, 4.191, 9.861], [3.548, 4.322, 8.659], [3.239, 2.131, 14.645], [1.014, 5.761, 5.789], [2.311, 8.583, 10.139], [8.012, 8.248, 13.179], [2.032, 4.522, 6.088], [5.678, 6.931, 12.845], [6.979, 9.907, 10.115], [0.21, 8.219, 6.294], [8.93, 2.008, 9.729], [8.786, 9.761, 7.137], [3.565, 5.376, 9.85], [6.623, 9.384, 8.562], [3.448, 2.837, 9.306], [7.683, 5.137, 8.968], [6.454, 8.388, 12.632], [4.848, 4.446, 7.69], [6.923, 8.059, 6.212], [3.56, 4.6, 5.436], [10.192, 6.132, 9.817], [5.112, 3.646, 13.355], [0.083, 6.417, 8.201], [1.698, 9.924, 9.628], [8.781, 2.547, 8.162], [6.56, 8.628, 11.01], [0.251, 4.294, 16.411], [1.736, 8.86, 13.643], [2.376, 10.373, 13.647], [0.452, 0.403, 6.034], [1.774, 5.659, 14.83], [10.4, 6.648, 6.591], [6.131, 1.59, 6.715], [0.461, 4.92, 10.618], [1.069, 0.748, 15.727], [1.228, 3.154, 5.639], [0.483, 4.581, 14.838], [7.602, 1.926, 7.274], [0.953, 1.858, 6.6], [0.049, 7.412, 10.724], [5.069, 4.354, 6.083], [8.612, 5.917, 10.016], [6.431, 0.853, 10.548], [7.079, 5.388, 14.817], [2.431, 1.623, 7.21], [10.278, 2.245, 7.655], [2.58, 0.681, 15.054], [9.65, 0.876, 10.739], [3.51, 1.493, 8.402], [5.62, 2.829, 5.763], [5.017, 1.381, 7.868], [5.685, 7.7, 16.512], [8.258, 4.45, 14.198], [8.871, 6.285, 6.104], [4.682, 2.848, 14.765], [0.697, 0.372, 10.583], [7.275, 6.494, 6.446], [2.402, 7.708, 12.797], [1.564, 7.012, 15.783], [2.263, 4.556, 7.7], [8.531, 4.134, 8.03], [5.672, 9.59, 13.292], [10.399, 9.663, 6.967], [6.222, 5.468, 5.691], [3.064, 0.186, 9.211], [0.094, 9.017, 13.515], [7.186, 9.444, 7.027], [5.814, 1.053, 17.763], [4.001, 10.235, 23.551], [7.422, 8.923, 19.399], [9.331, 8.402, 19.247], [9.238, 2.588, 21.55], [7.498, 7.794, 23.506], [7.503, 10.237, 23.554], [5.749, 3.836, 23.134], [5.813, 2.311, 19.326], [7.5, 1.177, 22.029], [7.205, 3.389, 18.156], [7.571, 1.491, 19.973], [3.999, 2.542, 23.501], [0.598, 0.255, 17.868], [4.004, 6.422, 22.028], [9.251, 0.058, 21.74], [0.574, 6.85, 19.685], [3.998, 4.985, 23.559], [0.507, 9.502, 19.654], [2.244, 2.582, 21.548], [0.504, 4.982, 23.563], [9.246, 7.836, 21.548], [5.753, 0.059, 21.736], [4.384, 3.718, 19.02], [7.142, 6.3, 19.986], [6.069, 6.517, 17.653], [2.487, 2.757, 19.421], [8.986, 6.765, 18.013], [5.884, 1.788, 15.138], [5.753, 9.087, 23.126], [5.746, 2.585, 21.546], [5.269, 5.597, 14.171], [7.499, 4.986, 23.563], [9.184, 2.538, 19.378], [2.051, 8.4, 15.209], [0.494, 2.54, 23.504], [9.248, 3.836, 23.138], [5.671, 7.987, 19.466], [5.752, 5.306, 21.744], [1.879, 4.431, 18.603], [7.5, 6.425, 22.034], [3.906, 6.675, 19.658], [6.796, 8.548, 15.765], [2.254, 9.084, 23.126], [0.504, 6.419, 22.031], [7.656, 1.761, 16.357], [9.451, 4.464, 18.99], [2.26, 7.831, 21.542], [7.493, 2.543, 23.506], [4.008, 7.792, 23.499], [9.252, 5.309, 21.751], [2.254, 8.132, 19.418], [4.0, 1.173, 22.026], [0.314, 5.639, 17.907], [0.001, 7.037, 16.15], [2.208, 9.42, 17.859], [0.53, 1.731, 19.712], [0.509, 7.79, 23.498], [2.43, 1.48, 17.918], [2.252, 5.304, 21.741], [9.251, 9.088, 23.131], [2.16, 6.712, 17.323], [8.529, 0.437, 15.218], [0.502, 10.231, 23.557], [7.655, 5.39, 18.404], [3.949, 0.02, 18.041], [4.557, 4.141, 15.775], [2.249, 0.056, 21.737], [0.5, 1.172, 22.031], [2.25, 3.835, 23.134], [4.033, 9.252, 19.737], [5.753, 7.834, 21.542], [4.982, 8.707, 17.567], [4.059, 1.332, 19.875], [2.268, 6.708, 10.937], [10.152, 1.464, 14.207], [10.082, 3.686, 12.022], [5.547, 10.266, 14.99], [3.801, 0.021, 15.937], [9.471, 8.502, 11.885], [9.326, 1.568, 17.647], [8.682, 10.02, 10.571], [9.682, 9.362, 17.457], [9.018, 8.69, 15.223], [8.081, 3.907, 12.682], [4.615, 6.842, 15.649], [3.852, 5.294, 17.654], [8.395, 3.199, 15.253], [6.527, 2.841, 11.392], [9.634, 5.337, 14.214]]}, "structure_after_r2SCAN": {"cell_angstrom": [10.5, 10.5, 29.0], "elements": "O O O O O O Si O O O O Si O Si O O O O O O Si Si O O O Si O O Si Si O O Si O O O Si Si O O O Si O Si O Si O O O O O Si Si Si O O Si Si O Si O Si O Si O O O Si O O O Si O O O Hf O O O Hf Hf Hf O O O Hf Hf O O O O O O O O O O O Hf O O Hf O Hf O Hf O O Hf Hf O O Hf O O Hf Hf Hf O O O O O Hf Hf Hf O O O O O O Hf O O O Hf Hf O O Hf Hf O O O O Y Mg Mg Mg O Mg O O O Y O O Y O Y O", "tags": "100011010110110101000100011010111101001101001011100110001101101100100010121122221211212212122221111112212112212121122112222121111212211211122212111111111111111111", "positions_angstrom": [[0.67, 3.211, 13.576], [0.661, 9.747, 8.412], [6.392, 0.08, 6.148], [7.056, 6.276, 8.037], [9.477, 1.512, 12.155], [6.673, 4.203, 9.814], [3.548, 4.322, 8.659], [3.32, 1.967, 14.282], [1.014, 5.761, 5.789], [1.858, 9.079, 10.736], [8.197, 8.077, 12.966], [2.032, 4.522, 6.088], [5.965, 6.621, 12.551], [7.065, 9.809, 10.084], [0.21, 8.219, 6.294], [8.757, 2.064, 9.749], [8.786, 9.761, 7.137], [3.583, 5.434, 9.792], [6.623, 9.384, 8.562], [3.448, 2.837, 9.306], [7.683, 5.137, 8.968], [6.639, 8.123, 12.444], [4.848, 4.446, 7.69], [6.923, 8.059, 6.212], [3.56, 4.6, 5.436], [10.238, 5.893, 9.752], [5.224, 3.459, 13.061], [0.083, 6.417, 8.201], [1.58, 10.205, 9.674], [8.781, 2.547, 8.162], [6.754, 8.433, 10.847], [0.414, 4.085, 16.145], [1.95, 8.648, 13.327], [2.523, 10.185, 13.31], [0.452, 0.403, 6.034], [1.954, 5.505, 14.628], [10.4, 6.648, 6.591], [6.131, 1.59, 6.715], [0.41, 4.553, 10.327], [1.168, 0.591, 15.391], [1.228, 3.154, 5.639], [0.638, 4.461, 14.591], [7.602, 1.926, 7.274], [0.953, 1.858, 6.6], [0.224, 7.092, 10.714], [5.069, 4.354, 6.083], [8.638, 5.91, 9.998], [6.48, 0.692, 10.61], [7.166, 5.133, 14.668], [2.431, 1.623, 7.21], [10.278, 2.245, 7.655], [2.673, 0.516, 14.696], [9.553, 0.918, 10.67], [3.51, 1.493, 8.402], [5.62, 2.829, 5.763], [5.017, 1.381, 7.868], [5.801, 7.503, 16.15], [8.408, 4.323, 13.994], [8.871, 6.285, 6.104], [4.767, 2.657, 14.452], [0.628, 0.89, 10.304], [7.275, 6.494, 6.446], [2.752, 7.439, 12.64], [1.782, 6.893, 15.534], [2.263, 4.556, 7.7], [8.531, 4.134, 8.03], [5.71, 9.206, 13.116], [10.399, 9.663, 6.967], [6.222, 5.468, 5.691], [3.064, 0.186, 9.211], [0.307, 8.707, 13.271], [7.186, 9.444, 7.027], [5.948, 0.864, 17.38], [4.118, 10.037, 23.153], [7.541, 8.718, 19.055], [9.452, 8.212, 18.883], [9.354, 2.391, 21.151], [7.614, 7.597, 23.107], [7.62, 10.04, 23.156], [5.865, 3.638, 22.735], [5.931, 2.121, 18.947], [7.617, 0.98, 21.63], [7.329, 3.194, 17.794], [7.691, 1.304, 19.584], [4.115, 2.344, 23.102], [0.714, 0.102, 17.525], [4.12, 6.225, 21.629], [9.367, -0.139, 21.342], [0.672, 6.666, 19.349], [4.114, 4.788, 23.161], [0.642, 9.307, 19.306], [2.36, 2.384, 21.15], [0.62, 4.784, 23.165], [9.362, 7.638, 21.15], [5.869, -0.138, 21.338], [4.498, 3.516, 18.66], [7.276, 6.062, 19.593], [6.149, 6.345, 17.325], [2.613, 2.585, 19.038], [9.085, 6.595, 17.633], [5.99, 1.615, 14.787], [5.87, 8.89, 22.728], [5.863, 2.388, 21.147], [5.388, 5.375, 13.857], [7.615, 4.789, 23.165], [9.296, 2.372, 18.99], [2.261, 8.26, 14.931], [0.61, 2.342, 23.106], [9.364, 3.639, 22.74], [5.785, 7.79, 19.075], [5.869, 5.109, 21.345], [2.017, 4.286, 18.286], [7.617, 6.228, 21.635], [4.058, 6.472, 19.336], [6.988, 8.283, 15.472], [2.371, 8.886, 22.728], [0.621, 6.222, 21.633], [7.722, 1.569, 16.055], [9.554, 4.295, 18.614], [2.376, 7.634, 21.143], [7.61, 2.346, 23.108], [4.124, 7.595, 23.101], [9.368, 5.112, 21.353], [2.382, 7.942, 19.021], [4.117, 0.976, 21.628], [0.445, 5.47, 17.586], [0.228, 6.894, 15.932], [2.322, 9.273, 17.501], [0.643, 1.545, 19.331], [0.625, 7.593, 23.1], [2.551, 1.333, 17.537], [2.368, 5.106, 21.343], [9.368, 8.891, 22.733], [2.356, 6.614, 17.096], [8.562, 0.225, 14.972], [0.618, 10.033, 23.158], [7.766, 5.214, 17.979], [4.053, -0.156, 17.667], [4.655, 3.921, 15.484], [2.365, -0.142, 21.339], [0.616, 0.974, 21.632], [2.366, 3.638, 22.735], [4.15, 9.05, 19.354], [5.87, 7.637, 21.143], [5.101, 8.549, 17.172], [4.179, 1.129, 19.486], [2.401, 6.972, 10.65], [10.126, 1.481, 14.089], [10.222, 3.506, 11.803], [5.69, 10.096, 14.704], [3.904, -0.108, 15.594], [9.653, 8.36, 11.667], [9.457, 1.399, 17.282], [8.79, 9.962, 10.427], [9.804, 9.206, 17.133], [9.199, 8.496, 14.949], [8.244, 3.89, 12.457], [4.72, 6.64, 15.312], [3.984, 5.108, 17.315], [8.588, 2.97, 14.928], [6.713, 2.74, 11.256], [9.754, 5.248, 14.097]]}, "run_times": ["melt and quench of 2 cells with the learned potential PET-MAD, 64 runs (162 atoms): 3,751 to 5,517 s each on 4 vCPUs (AMD EPYC).", "r²SCAN relaxation, 128 runs (162 atoms): 134 to 1,151 s each on 16 vCPUs (AMD EPYC, Intel Xeon).", "HSE06 single point, 4 runs (162 atoms): 426 to 586 s each on 16 vCPUs (AMD EPYC)."]}